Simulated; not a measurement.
{"formula": "ScMn5Pt6", "space_group": "Cmmm", "property": "magnetic ground state among collinear orders", "method": {"name": "r²SCAN", "program": "dft", "known_error": "On metals of V to Ni other than oxides and halides in our tests, it told rightly whether a magnet has a net moment or is an antiferromagnet in 82 of 96, made strong magnets' net moments 14% too large on average, and gave moments to 13 of 22 that have no magnetic order. Its competing phases and elements may have used any of our builds. Put on one zero, their energies agreed within 0.13 meV per atom in nine of ten, but about one magnetic run in fifty ended in another state."}, "notes": ["The moments are spins alone, and a site's is that within a sphere whose radius is about 0.4 of its atom's shortest bond.", "A label such as Mn1 counts that element's sites, in the structure's order.", "The values with spin–orbit coupling rest on a further run, with no atom moved and the spins started along c. All the others leave it out.", "Plain r²SCAN's moments in the antiferromagnetic metals that we tested were about right where the measured ones are large, but 1 to 2 μB too high where those are about 2 μB or less. Plain r²SCAN also gives moments, small or large, to many metals that have no magnetic order.", "r²SCAN's large moments on Mn made several metals' volumes over 5% too large in our tests."], "caution": "Some of these results are doubtful; see the notes after them.", "structure": {"cell": {"a": 4.053, "b": 12.219, "c": 7.346}, "sites": [["Sc", "2a", 0, 0, 0], ["Mn", "2d", 0, 0, 0.5], ["Mn", "4i", 0, 0.3272, 0], ["Mn", "4j", 0, 0.3352, 0.5], ["Pt", "4l", 0, 0.5, 0.2515], ["Pt", "8n", 0, 0.1688, 0.2534]], "relaxed_in": "r²SCAN", "starting_structure": "a calculated one from the Alexandria database"}, "values": {"magnetic_order": "antiferromagnetic", "kind_of_order_is_decided_in_this_method": true, "net_moment_μB_per_formula_unit": 0.0, "site_moments_μB": {"Sc": [0.12, -0.12], "Mn1": [4.15, -4.15], "Mn2": [4.02, -4.02], "Mn3": [4.04, -4.04], "Pt1": [0.04, -0.04]}, "with_spin_orbit": {"sizes_of_spin_moments_μB": {"Mn": {"from": 4.01, "to": 4.13}}}, "without_it_on_the_same_k_points": {"sizes_of_spin_moments_μB": {"Mn": {"from": 4.03, "to": 4.15}}}, "list_of_orders": [{"order": "spins opposed in half of the Mn2–Mn2 pairs at 2.88 Å, half of the Mn1–Mn3 pairs at 2.93 Å, none of the Mn2–Mn3 pairs at 3.56 Å and all of the Mn1–Mn3 pairs at 4.16 Å", "energy_meV_per_magnetic_atom": -104}, {"order": "the ground state's order (spins opposed in all of the Mn2–Mn2 pairs at 2.88 Å, all of the Mn1–Mn3 pairs at 2.93 Å, none of the Mn2–Mn3 pairs at 3.56 Å and none of the Mn1–Mn3 pairs at 4.16 Å)", "energy_meV_per_magnetic_atom": -95}, {"order": "spins opposed in all of the Mn2–Mn2 pairs at 2.88 Å, half of the Mn1–Mn3 pairs at 2.93 Å, none of the Mn2–Mn3 pairs at 3.56 Å and half of the Mn1–Mn3 pairs at 4.16 Å", "energy_meV_per_magnetic_atom": -91}, {"order": "parallel spins", "energy_meV_per_magnetic_atom": 0}]}, "ground_state": {"method": "r²SCAN", "program": "dft", "energy_above_hull_meV_per_atom": 21}, "notes_on_the_results": {"notes": ["By their coarse meshes of k-points, the list's energies can be several meV off.", "Spins are opposed in all of the Mn2–Mn2 pairs at 2.77 Å and in all of the Mn1–Mn3 pairs at 2.86 Å. The spins form alternating (100) layers, 2.0 Å apart.", "This is the lowest state found from 31 collinear starts. The list's distances and energies, per Mn, are from rougher runs with fewer k-points, on the structure relaxed from parallel spins. With the two compared states relaxed and with the full k-points, this state lies 115 meV per Mn below parallel spins. The order that is lowest in the list ends 7.2 meV per Mn above this one. The list leaves out further states, from −84 up."]}}